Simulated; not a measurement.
{"formula": "(C6H8N2)(C6I2F4)", "space_group": "P-1", "property": "spin–orbit splittings at the band edges", "method": {"name": "r²SCAN with spin–orbit coupling", "program": "dft", "known_error": "In our tests on 11 semiconductors with no atom heavier than tellurium, r²SCAN's split-off energies were typically 5% under the measured ones (in Carrier and Wei, arXiv:cond-mat/0403409), while its gaps are usually too narrow, and its spin splittings have had only one test against measurement (Sakano et al., arXiv:1205.3005)."}, "notes": ["The bands, and so the gap, were made self-consistent with spin–orbit coupling, with no atom moved.", "The crystal has an inversion, which with time reversal keeps every level twofold, so no band's spins are split.", "Coordinates of k are in the reciprocal axes of the conventional cell.", "The remaining notes are on the crystal's structure and ground state.", "In a crystal of molecules, the gap in r²SCAN+rVV10 was typically 35 to 45% narrower than by G₀W₀ in our tests."], "structure": {"cell": {"a": 5.631, "b": 6.224, "c": 10.227, "alpha": 85.41, "beta": 76.67, "gamma": 77.61}, "sites": [["C", "2i", 0.0625, 0.2841, 0.0427], ["C", "2i", 0.0816, 0.1625, 0.5464], ["C", "2i", 0.1297, 0.9141, 0.3843], ["C", "2i", 0.1745, 0.5971, 0.905], ["C", "2i", 0.1739, 0.3354, 0.6015], ["C", "2i", 0.2337, 0.38, 0.9497], ["H", "2i", 0.0265, 0.4322, 0.6753], ["H", "2i", 0.2352, 0.8449, 0.2891], ["H", "2i", 0.2494, 0.4449, 0.5214], ["H", "2i", 0.3249, 0.2585, 0.6513], ["N", "2i", 0.2097, 0.0739, 0.4296], ["I", "2i", 0.4308, 0.7381, 0.7596], ["F", "2i", 0.1318, 0.0748, 0.0823], ["F", "2i", 0.4602, 0.2577, 0.9039]], "relaxed_in": "r²SCAN+rVV10", "starting_structure": "a measured one from the Crystallography Open Database"}, "values": {"r²SCAN_gap_without_the_coupling_eV": 3.02, "r²SCAN_gap_with_the_coupling_eV": 2.96, "valence_top_at": "Γ", "conduction_bottom_at": "zone-boundary point k = (0.5, 0, 0.5)", "valence_spin_splitting_meV": 0, "valence_spin_splitting_coefficient_α_eV_Å": 0, "conduction_spin_splitting_meV": 0, "conduction_spin_splitting_coefficient_α_eV_Å": 0}, "ground_state": {"method": "r²SCAN+rVV10", "program": "dft", "energy_above_hull_meV_per_atom": 361, "magnetic_order": "none"}, "notes_on_the_results": {"notes": ["Without the coupling, neither edge is a threefold level that lies clear of the other bands, so no split-off energy is given."]}, "run_times": {"this_property": ["r²SCAN single point, 2 runs (28 atoms): 5 s (32 k-points) and 9 s (140 k-points) on 16 vCPUs (AMD EPYC).", "r²SCAN single point with band energies, 3 runs (28 atoms, 32 k-points): from 6 s (bands at 15 k-points) to 31 s (bands at 107 k-points) on 16 vCPUs, summing to 46 s.", "r²SCAN+SOC single point with band energies (28 atoms, 32 k-points, with a search for the band edges over many further k-points): 19 s on 16 vCPUs (AMD EPYC).", "Together these used 21 vCPU-minutes."]}}